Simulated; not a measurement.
{"what": "The passage of one Ag atom through monolayer 1H-WS₂ with a vacancy of one W and all its six S neighbours.", "series": ["Metals through monolayer 1H-WS₂ with a vacancy of one W and all its six S neighbours (the metal changes)", "Ag through openings in monolayer 1H-WS₂ (the opening changes)"], "method": "Plane-wave PAW DFT in our DFT code, with a smooth cutoff about 420 eV, Gaussian smearing of 0.01 eV, a dipole correction and a search for lower electronic states at each minimum and top. Structures, and every value that names no other method, are from r²SCAN+rVV10 on Γ alone, at its own lattice constant. The values of HSE06+rVV10, rev-vdW-DF2, RPBE are single points at those structures, and not their own minima or saddles. HSE06's rVV10 has our DFT code's own fitted damping. RPBE has no dispersion. Each value under energies includes the change that r²SCAN+rVV10 gave on a Γ-centred 3×3 k-mesh. The periodic cell is neutral, with one guest, and the sheet free-standing, with no substrate, metal film or field. Energies are static, with no zero-point or thermal terms, and with collinear spin and no spin–orbit coupling.", "search": "The learned potential PET-MAD-S 1.6 proposed the structures: it dropped the atom on up to ten spots of each face (or of one, where they're alike) and put it at 16 random places in the sheet, all within 3.8 Å of the defect's middle. The minima and tops given here were then relaxed in r²SCAN+rVV10, with every atom free and the cell fixed, the tops by a climbing elastic band. The atom was also dropped into the widest channel in r²SCAN+rVV10 itself. The path is the lowest over all those hops, which may be joined through copies by symmetry. Hops that looked far lower than the highest weren't climbed. No path was tried on which the atom stays behind in place of one of the sheet's, so a lower route may exist.", "lab_check": "The barriers are unchecked, as we found no measured one for a metal's passage through a known opening. Against related measurements, mostly on supported sheets or bulk crystals, r²SCAN+rVV10 missed two of our marks. Taking a top under the free atom's energy plus 0.3 eV as passable, it gave 4 of 5 reported outcomes (3 of them inferred with DFT's help), but not the only one that was blocked, Au at bilayer silica. For K on graphene it gave a binding 46% (0.46 eV) stronger, and a height just over 7% lower, than those on graphite, against marks of 25% and 7%. It met our marks on 6 bond lengths in graphene's holes (1.2% off on average; 4 are EXAFS fits of N-doped carbon powders) and on adatoms' sites and magnetism (5 of 6 right, but not Co's site).", "known_errors": "The search can miss a lower path or minimum. A second one, with other random starts and twice the effort, moved 5 of 58 random cases' barriers by over 0.1 eV: one down by 0.4 eV (53%), and four up by 8 to 14%. Another learned potential led DFT to a barrier over 0.1 eV lower in 2 of 27 (by 4 to 5%), and to such a deeper minimum in 1 of 28 (by 7% of its binding). Cells about twice as large moved 10 barriers by 0.05 eV on average (1.5% of their mean, but 45% of the smallest), and their binding energies by up to 7%, though the cases that depend most on the k-mesh weren't among them. In 4 cases VASP, on the same structures, differed by up to 0.02 eV in the barrier (at most 8%) and up to 0.13 eV in the binding energy (29% of that one).", "definitions": "A minimum counts if the guest has pulled none of the sheet's atoms from its place and lies within 4.6 Å of the defect's axis, or else only where no other was found. A landing is the lowest such one that an atom dropped from that side relaxed into, which can lie within the sheet, or at which the proposed paths stopped at over 2.1 Å from the middle on that side, if the way from there has the same top. A barrier is the path's top over that landing, so it leaves out the energy to get away again afterwards. The binding energy is the free atom's and the empty sheet's, less that of the deepest minimum that counts, which needn't lie on the path. A height is over the sheet's middle plane, as that lies about the atom. The solid metal is fcc Ag.", "empty_sheet": {"cell": "W26S48", "unstrained_lattice_constant_A": 3.17, "faces_are_alike": true, "widest_straight_channel_radius_to_the_nuclei_A": 3.11, "cell_moment_muB": {"r²SCAN+rVV10": 4.0, "HSE06+rVV10": 4.0, "rev-vdW-DF2": 2.0, "RPBE": 4.0}, "highest_filled_and_lowest_empty_level_from_the_upper_vacuum_eV": {"r²SCAN+rVV10": [-5.6, -5.21], "HSE06+rVV10": [-5.9, -5.0]}, "about": "This is the lowest form that was found from starts near the plain cut. One whose atoms have hopped to other sites could be lower.", "largest_move_as_the_opening_relaxed_A": 0.34}, "free_atom_moment_muB": {"r²SCAN+rVV10": 1.0, "HSE06+rVV10": 1.0, "rev-vdW-DF2": 1.0, "RPBE": 1.0}, "outcome": "From above the atom relaxes as far as it does from below, so no barrier was found on the way in. What holds it back is the depth of its minimum. In r²SCAN+rVV10 the opening holds the atom 4.2 eV more tightly than the perfect sheet does, so getting away costs more than passing.", "energies": {"barrier_from_above_eV": {"r²SCAN+rVV10": 0.0}, "binding_energy_eV": {"r²SCAN+rVV10": 4.95, "HSE06+rVV10": 4.71, "rev-vdW-DF2": 4.57, "RPBE": 3.88}, "deepest_minimum_over_the_solid_metal_eV": {"r²SCAN+rVV10": -1.78}, "deepest_minimum_over_an_adatom_on_the_perfect_sheet_eV": {"r²SCAN+rVV10": -4.24, "HSE06+rVV10": -4.14, "rev-vdW-DF2": -3.99, "RPBE": -3.85}}, "agreement": {"binding_energy": "The 4 functionals span 1.07 eV (22% of r²SCAN+rVV10's value), and agree on the sign."}, "landing_from_above": {"height_A": -0.0, "nearest_neighbours_A": {"W": [3.04, 3.04, 3.04, 3.04, 3.04, 3.04]}, "guest_hirshfeld_moment_muB": 0.15, "guest_bader_charge_e": -0.23, "largest_move_of_a_sheet_atom_A": 0.12, "cell_moment_muB": {"r²SCAN+rVV10": 5.0, "HSE06+rVV10": 5.0, "rev-vdW-DF2": 3.0, "RPBE": 3.0}, "highest_filled_and_lowest_empty_level_from_the_upper_vacuum_eV": {"r²SCAN+rVV10": [-5.69, -5.36], "HSE06+rVV10": [-5.87, -5.31]}}, "structures": {"about": "Cartesian positions in Å, from r²SCAN+rVV10, of the guest and of 24 of the sheet's atoms about its way.", "cell": [[14.265, 8.236, 0.0], [-14.265, 8.236, 0.0], [0.0, 0.0, 17.0]], "empty": ["W 3.11 -0.20 0.00", "S 4.69 -0.93 1.57", "S 4.69 -0.93 -1.57", "S -2.88 1.66 1.50", "S -2.88 1.66 -1.50", "W -1.35 2.82 0.00", "S -1.54 4.54 1.58", "S -1.54 4.54 -1.58", "W 1.37 2.82 0.00", "S 2.90 1.68 1.51", "S 2.90 1.68 -1.51", "S 1.55 4.55 1.58", "S 1.55 4.55 -1.58", "W -1.76 -2.60 0.00", "S -0.01 -3.35 1.51", "S -0.01 -3.35 -1.51", "W 1.73 -2.59 0.00", "S 3.15 -3.60 1.57", "S 3.15 -3.60 -1.57", "S -3.16 -3.61 1.58", "S -3.16 -3.61 -1.58", "S -4.70 -0.94 1.58", "S -4.70 -0.94 -1.58", "W -3.11 -0.24 0.00"], "landing_from_above": ["Ag 0.00 0.00 0.00", "W 3.04 -0.15 0.00", "S 4.66 -0.90 1.56", "S 4.66 -0.90 -1.56", "S -2.93 1.69 1.54", "S -2.93 1.69 -1.54", "W -1.39 2.71 0.00", "S -1.55 4.49 1.56", "S -1.55 4.49 -1.56", "W 1.39 2.71 0.00", "S 2.93 1.69 1.54", "S 2.93 1.69 -1.54", "S 1.55 4.49 1.56", "S 1.55 4.49 -1.56", "W -1.65 -2.55 0.00", "S 0.00 -3.39 1.54", "S 0.00 -3.39 -1.54", "W 1.65 -2.55 0.00", "S 3.11 -3.59 1.56", "S 3.11 -3.59 -1.56", "S -3.11 -3.59 1.56", "S -3.11 -3.59 -1.56", "S -4.66 -0.90 1.56", "S -4.66 -0.90 -1.56", "W -3.04 -0.15 0.00"]}, "run_times": ["relaxation with r²SCAN+rVV10 in our DFT code (3 atoms): 5 s on 8 vCPUs (AMD EPYC).", "starting structures, relaxed by the learned potential PET-MAD-S 1.6 (74 atoms): 61 s on 4 vCPUs (AMD EPYC).", "r²SCAN+rVV10 relaxations in our DFT code, with searches for lower electronic states, 22 runs (74 to 75 atoms): 188 to 920 s each on 16 vCPUs (AMD EPYC).", "a search for resting places and paths, by the learned potential PET-MAD-S 1.6 (75 atoms): 117 s on 8 vCPUs (Intel Xeon).", "single points in our DFT code, with searches for lower electronic states, by r²SCAN+rVV10, rev-vdW-DF2, RPBE, 3 runs (1 to 75 atoms): 34 to 1,569 s each on 16 vCPUs (AMD EPYC).", "HSE06+rVV10 single point in our DFT code, started from r²SCAN+rVV10's, with searches for lower electronic states, 3 runs (1 to 75 atoms): 17 to 76 s each on one H200.", "r²SCAN+rVV10 relaxation of the solid metal in our DFT code (1 atoms): 7 s on 8 vCPUs (AMD EPYC)."]}